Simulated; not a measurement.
{"formula": "La3NbPd12", "space_group": "P4/mmm", "property": "relaxed structure and formation energy", "method": {"name": "r²SCAN", "program": "dft", "known_error": "On alloys and other crystals with few anions or none in our tests, it missed measured formation enthalpies by 0.05 eV per atom and volumes by 1.5% on average. Its competing phases and elements may have used any of our builds. Put on one zero, their energies agreed within 0.13 meV per atom in nine of ten, but about one magnetic run in fifty ended in another state."}, "notes": ["A learned potential took the relaxation's first steps, and DFT finished it. No distortion of lower symmetry was looked for, except any that an order of spins or orbitals brings, so the crystal may be unstable against one.", "The hull is built from a list of measured and predicted phases of these elements, in the same method. Most of those were relaxed by a learned potential and then loosely by DFT, which in a few left the potential's cell as it was.", "In our tests the cohesive energies of 22 transition metals missed by 0.4 eV per atom on average, and a compound carries its elements' errors in proportion.", "The states at the Fermi level are averaged over about 0.1 eV.", "A label such as La1 counts that element's sites, in the structure's order.", "Our list of phases has no other structure of this formula, so none was compared."], "values": {"formation_energy_eV_per_atom": -0.707, "energy_above_hull_meV_per_atom": 19, "cohesive_energy_eV_per_atom": 4.92, "band_gap_eV": 0.0, "states_at_fermi_level_per_eV_per_atom": 0.16, "unenhanced_sommerfeld_coefficient_mJ_per_K2_per_mol_of_atoms": 0.38, "density_g_per_cm3": 10.48, "volume_Å3_per_atom": 17.69, "magnetic_order": "none", "dimensions_of_bonding": 3, "is_polar": false, "nearest_neighbours_Å": {"Nb–Pd": 2.74, "Pd–Pd": 2.74, "La–Pd": 2.92}, "neighbours": {"La1 and La2": "12 Pd at 2.92 to 3.06 Å [cuboctahedron]", "Nb": "12 Pd (8 at 2.74 and 4 at 2.92 Å) [cuboctahedron]", "Pd1 and Pd3": "4 La at 2.92 to 2.93 Å and 8 Pd at 2.98 to 3.01 Å [cuboctahedron]", "Pd2": "8 Pd at 2.74 Å and 4 Nb at 2.92 Å [cuboctahedron]", "Pd4": "4 La (2 at 2.92 and 2 at 2.98 Å) and 8 Pd (4 at 2.92, 2 at 2.98 and 2 at 3.01 Å) [cuboctahedron]", "Pd5": "2 Nb at 2.74 Å, 8 Pd (2 at 2.74, 4 at 2.92 and 2 at 2.98 Å) and 2 La at 3.06 Å [cuboctahedron]"}, "lowest_mixture_of_other_formulas": [{"formula": "LaPd3", "space_group": "Pm-3m", "share_of_atoms": 0.75, "formation_energy_eV_per_atom": -0.82, "structure_is_from": "the Materials Project"}, {"formula": "NbPd3", "space_group": "Pmmn", "share_of_atoms": 0.25, "formation_energy_eV_per_atom": -0.442, "structure_is_from": "the Materials Project"}], "energy_above_that_mixture_meV_per_atom": 19}, "structure": {"cell": {"a": 4.134, "c": 16.555}, "sites": [["La", "1a", 0, 0, 0], ["La", "2g", 0, 0, 0.2546], ["Nb", "1b", 0, 0, 0.5], ["Pd", "1c", 0.5, 0.5, 0], ["Pd", "1d", 0.5, 0.5, 0.5], ["Pd", "2h", 0.5, 0.5, 0.2615], ["Pd", "4i", 0, 0.5, 0.1298], ["Pd", "4i", 0, 0.5, 0.391]], "relaxed_in": "r²SCAN", "before_relaxation": {"source": "a calculated one from the Alexandria database", "space_group": "P4/mmm", "cell": {"a": 4.169, "c": 16.648}, "sites": [["La", "1a", 0, 0, 0], ["La", "2g", 0, 0, 0.2538], ["Nb", "1b", 0, 0, 0.5], ["Pd", "1c", 0.5, 0.5, 0], ["Pd", "1d", 0.5, 0.5, 0.5], ["Pd", "2h", 0.5, 0.5, 0.2608], ["Pd", "4i", 0, 0.5, 0.1294], ["Pd", "4i", 0, 0.5, 0.3902]]}}, "notes_on_the_results": {"notes": ["The formation energy is relative to double hcp La, bcc Nb and fcc Pd (ferromagnetic in r²SCAN, unlike the real metal; the moments lower that metal by about 10 meV per Pd atom).", "No lower state came from starting with parallel or opposed spins."]}, "run_times": {"relaxation_and_ground_state": ["The learned potential PET-MAD, first guess at the structure, which DFT may not use (16 atoms): 10 s on 4 vCPUs (AMD EPYC).", "r²SCAN single point, 6 runs (16 atoms): from 20 s (144 k-points, light settings) to 43 s (144 k-points, spin-polarised, light settings) on 4 vCPUs (Intel Xeon), summing to 3.3 min.", "r²SCAN single point, 3 runs (32 atoms, 72 k-points, spin-polarised, light settings): 31 to 46 s each on 16 vCPUs (Intel Xeon), summing to 1.9 min.", "r²SCAN relaxation (16 atoms, 243 k-points, 5 steps): 8 s on 16 vCPUs (AMD EPYC).", "r²SCAN single point with band energies (16 atoms, 196 k-points, bands at 102 k-points): 10 s on 16 vCPUs (AMD EPYC).", "Together these used 49 vCPU-minutes."]}}